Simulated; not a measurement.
{"formula": "Rb6CdF8", "space_group": "Fm-3m", "property": "refractive index and optical absorption", "method": {"name": "r²SCAN by independent particles, moved to HSE06's gap, without excitons, local fields, phonons or spin–orbit coupling", "program": "dft", "known_error": "In our tests on 54 crystals with direct gaps over 1.2 eV, it missed the refractive index measured below the gap by 3% on average, while Abbe numbers were about a quarter too high, and absorption near the edge was often only half the measured."}, "notes": ["The onsets rest on HSE06's gap, which is too narrow in such halides, and leave out excitons, which lower a real edge and so take back part of that error. In our tests on five, that gap lay from 1.5 eV under the measured edge of absorption to 0.3 above it.", "The remaining notes are on the crystal's structure and ground state.", "The gap of a halide in r²SCAN is typically 25 to 35% too narrow, by our tests."], "structure": {"cell": {"a": 11.094}, "sites": [["Rb", "24d", 0, 0.25, 0.25], ["Cd", "4a", 0, 0, 0], ["F", "8c", 0.25, 0.25, 0.25], ["F", "24e", 0.2042, 0, 0]], "relaxed_in": "r²SCAN", "starting_structure": "a calculated one, made by putting other elements into a structure from the Materials Project or the Crystallography Open Database and relaxing it with the learned potential PET-OMat"}, "values": {"refractive_index_at_long_wavelengths": 1.42, "electronic_permittivity": 2.01, "refractive_index_at_589_nm": 1.42, "abbe_number": 85, "onset_of_direct_absorption_at_1_per_μm_eV": 7.1, "onset_above_band_gap_eV": 0.63, "onset_of_direct_absorption_at_10_per_μm_eV": 7.92, "direct_absorption_at_589_nm_per_μm": 0, "efficiency_of_an_ideal_solar_cell_0.5_μm_thick_by_direct_absorption_percent": 0.0}, "ground_state": {"method": "r²SCAN", "program": "dft", "energy_above_hull_meV_per_atom": 14, "magnetic_order": "none"}, "notes_on_the_results": {"notes": ["Every transition is moved up by 1.21 eV, which makes the least direct gap 6.51 eV, as in HSE06. The band gap in HSE06 is 6.47 eV, and without phonons nothing is absorbed between the two.", "The transition across r²SCAN's least direct gap, at Γ, is forbidden or nearly so: its Kane energy 2|p|²/m is under 0.01 eV. The first transition at that point whose mean Kane energy is 1 eV or more lies 0.59 eV higher.", "Direct absorption that is under 1 per μm, but can still matter in a thick piece, begins at the least direct gap of 6.51 eV.", "Up to 14 eV, the mean ε₂, smoothed by 0.1 eV, has 6 peaks, of which the lowest in energy and the most prominent are 0.64 at 8.5 eV, 1.3 at 11.1 eV, 1.2 at 12.3 eV and 0.97 at 13.4 eV."]}, "run_times": {"this_property": ["HSE06 single point with band energies (15 atoms, 16 k-points, bands at 2 k-points): 13 s on 16 vCPUs (Intel Xeon).", "r²SCAN single point with independent-particle optics (15 atoms, 4×4×4 k-mesh, 129 bands, k·p interpolation between the k-points): 33 s on 4 vCPUs (AMD EPYC).", "r²SCAN single point with independent-particle optics (15 atoms, 4×4×4 k-mesh, 1 k-point for the optics, 37 empty bands): 11 s on 4 vCPUs (AMD EPYC).", "Together these used 6.4 vCPU-minutes."]}}